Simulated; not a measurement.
{"formula": "MoO3", "space_group": "P2_1/c", "property": "point defect", "of": {"defect": "Mo vacancy", "site": ["Mo", "4e", 0.0389, 0.0436, 0.2871]}, "method": {"name": "r²SCAN supercell at one k-point, searched from several starting structures in PBEsol, corrected for its size, and set against HSE06's band edges", "program": "VASP 6.6.1, with our DFT code for the band edges and the permittivity, and pydefect 0.10.1 for the correction", "known_error": "This sort of defect wasn't checked systematically, but donors' levels deeper than 0.1 eV were 0.4 eV from measured ones on average, and anion vacancies' 0.6 eV; formation energies were 0.5 eV off for Schottky and Frenkel pairs, nearly all in halides, and a like calculation of neutral oxygen vacancies was 0.8 eV off."}, "notes": ["Each charge's spin was chosen at a k-point that splits degenerate levels, and in PBEsol unless another came close there, so a higher one may be the true one. Only the nearest neighbours are listed, so longer bonds may be left out.", "The remaining notes are on the crystal's structure and ground state.", "The gap in r²SCAN is typically 20 to 30% too narrow, by our tests."], "caution": "Some of these results are doubtful; see the notes after them.", "values": {"stable_charges": null, "transition_levels": null, "formation_energy_with_fermi_level_at_valence_band_top_eV": null, "formation_energy_with_fermi_level_in_mid_gap_eV": null}, "structure": {"cell": {"a": 7.192, "b": 7.62, "c": 10.526, "beta": 131.97}, "sites": [["Mo", "4e", 0.0389, 0.0436, 0.2871], ["Mo", "4e", 0.4589, 0.5349, 0.7083], ["O", "4e", 0.0221, 0.239, 0.7294], ["O", "4e", 0.2073, 0.0139, 0.9976], ["O", "4e", 0.2136, 0.0538, 0.5039], ["O", "4e", 0.284, 0.5351, 0.2835], ["O", "4e", 0.2864, 0.5357, 0.7883], ["O", "4e", 0.4894, 0.739, 0.2071]], "relaxed_in": "r²SCAN", "starting_structure": "a calculated one from the Materials Project"}, "ground_state": {"method": "r²SCAN", "program": "our DFT code", "energy_above_hull_meV_per_atom": 0, "magnetic_order": "none"}, "notes_on_the_results": {"notes": ["Charges from +2 to −6 were calculated, in a supercell of 64 atoms whose images lie 10.5 Å apart. There, at one mean-value k-point, away from Γ, VASP relaxed 74 defect structures with PBEsol, and then, with r²SCAN, the best at each charge that the defect held. A relaxation stops, often at its first step in the second functional, once it is predicted to gain under 4 meV more in the first or 8 meV in the second, and that gain is counted. One that runs out of steps may have up to 50 meV left. The size correction (after Kumagai and Oba) uses a static permittivity of 8 to over 200 by axis. Of two sites it is on the one that is lowest at a charge of −6, by 0.09 eV in PBEsol. Its other charges were started only there, and on another site its levels may differ.", "The band edges are HSE06's, by our DFT code, 2.8 eV apart. Aligned by the mean electrostatic potential, HSE06's valence-band top lies 0.65 eV below r²SCAN's, and its conduction-band bottom 0.23 eV above r²SCAN's, whose gap is 1.94 eV with the supercell's settings. Unless it is said below, a deep level stays put while those edges move, so its depth changes by that edge's shift.", "The defect's levels aren't settled, since at a charge of −4 a run didn't finish or didn't settle.", "The study goes on without counting those runs of the defect, so none of the numbers below is settled. That leaves no calculated state at a charge of −4, though one there may be stable. It may lie far lower, so any formation energy below may be far too high, and any charge beyond those that were calculated is a guess. As the Fermi level rises through the gap, the defect's charge goes from +2 to +1, then −2, then −6. (+2/+1) lies 0.98 eV above the valence-band top and 1.85 eV below the conduction-band bottom. (+1/−2) lies 1.53 eV above the valence-band top and 1.29 eV below the conduction-band bottom. It takes more than one electron at once (negative U), and there the charge 0 lies 0.40 eV higher and −1 lies 0.29 eV higher. (−2/−6) isn't settled: at a charge of −4, a state that holds its hole may be missing. The charge of −2 may not be stable at all, since the state at a charge of −4 may lie lower.", "At a charge of −6, its 4 nearest O (at first 1.72 to 1.91 Å away) move by 0.1 to 0.5 Å outwards. At a charge of −2, with two unpaired electrons and 97% of the atoms' spin on two O, one O atom nearby moves 1.3 Å, and then has 1 O at 1.21 Å. At a charge of +1, with one unpaired electron and 80% of the atoms' spin on two O, one O atom nearby moves 2.0 Å, into the empty site, and then has 1 O at 1.25 Å, while one other O atom moves 1.8 Å, and 4 atoms have between them formed 2 O–O bonds of 1.26 Å. At a charge of +2, one O atom nearby moves 1.8 Å, into the empty site, and then has 1 O at 1.23 Å, while one other O atom moves 1.7 Å, and 4 atoms have between them formed 2 O–O bonds of 1.23 Å.", "Formation energy, not settled: 6.61 eV with the Fermi level in mid-gap (4.22 eV at the valence-band top and 2.57 eV at the conduction-band bottom), under the conditions of growth that favour the defect most, with a chemical potential, counted from the element at 0 K, of −4.98 eV for Mo, in equilibrium with O₂ gas at 1000 K and 1 bar. Under the conditions that favour it least, it costs 0.36 eV more.", "At a charge of −1 the defect can capture an electron from the conduction-band bottom, which frees 1.58 eV. Its luminescence isn't settled, since with the atoms held the charge of −2 didn't stay on the defect, so these numbers are only for information. The atoms then move, by 6.0 amu^½ Å in mass-weighted distance, and give 1.93 eV to phonons, which is more than that, so it gives off no light. Of that relaxation, 0.30 eV is the correction for the cell's size, mostly for the ions' polarisation beyond it. The motion and its forces are only those within the cell. By the forces that set off that motion, the phonons' mean energy is 17 meV, and so the Huang–Rhys factor is 116. The two states' parabolas cross 0.02 eV up, which is the classical barrier to capture without light. Any error in HSE06's gap passes into these energies. This capture is at the level (−1/−2), 1.24 eV above the valence-band top and 1.58 eV below the conduction-band bottom. That isn't among the levels above, since the state at a charge of −1 misses being stable by 0.29 eV where it comes nearest. In that state, with one unpaired electron and 84% of the atoms' spin on two O, one O atom nearby moves 1.7 Å, into the empty site, and then has 2 O at 1.30 to 1.41 Å.", "At a charge of 0 at least one starting structure didn't settle, or rearranged the whole cell, and is left out. At a charge of −4 or above, the vacancy's holes can bond the anions around it in many ways. So further starting structures brought those anions together, or moved one towards the empty site. The most promising new structures, if any, were also relaxed in r²SCAN, and count where it finds them clearly lower. A still lower one isn't ruled out. At a charge of −6 the correction for the cell's size is 1.7 eV. It takes the charge as a point, and hasn't been tested here at so high a charge, so what rests on that state is less sure than usual.", "These further numbers aren't settled. By r²SCAN's own states, at +2, +1, 0, −1, −2, −3, −5 and −6, (−2/−6) lies 0.39 eV below the conduction-band bottom."]}, "run_times": {"this_property": ["Our DFT code, r²SCAN single point (32 atoms, 24 k-points): 17 s on 4 vCPUs (Intel Xeon).", "Our DFT code, HSE06 single point (32 atoms, 24 k-points): 85 s on 16 vCPUs (AMD EPYC).", "Our DFT code, r²SCAN single point with band energies (32 atoms, 54 k-points, bands at 4 k-points): 10 s on 16 vCPUs (AMD EPYC).", "Our DFT code, r²SCAN DFPT Γ-point phonons, permittivity and Born charges with their ground state (32 atoms, 36 k-points, further k-points of its own for the field's response): 2.8 min on 16 vCPUs (AMD EPYC).", "Our DFT code, r²SCAN DFPT Γ-point phonons with their ground state (32 atoms, 128 k-points): 3.6 min on 16 vCPUs (AMD EPYC).", "pydefect, finite-size charge corrections, 74 runs: 2 to 4 s each on 4 vCPUs, summing to 3.6 min.", "Its runs, timed or not, include those on the perfect crystal, and any on an element, but not those behind its hull of competing phases."]}}